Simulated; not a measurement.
{"formula": "Zn(NO3)2", "space_group": "R-3", "property": "Seebeck coefficient against doping and temperature", "of": {"carriers": "holes"}, "method": {"name": "Boltzmann equation at a constant relaxation time, on HSE06's bands with spin–orbit coupling, as our own script fitted them to its levels and r²SCAN's", "program": "The DFT code and BoltzTraP2 26.3.1", "known_error": "In our only tests with gaps over 1 eV in r²SCAN, on three oxides and TiCoSb, whose gaps reach 2.2 eV, it fell short of all 14 measured coefficients, typically by a third."}, "notes": ["BoltzTraP2 interpolated the bands from 29 k-points that symmetry leaves distinct, and misses further points near the edges by about 3 meV.", "Each mass is that of one parabolic band with as many holes and the same conductivity or Seebeck coefficient.", "The values without an axis are for grains of all orientations side by side.", "While one sign of carrier conducts, the coefficient depends on how the relaxation time changes with energy, and not on its length. The second set of values has scattering in proportion to the density of states, which in doped crystals missed measurements by more, nearly always falling short, and sometimes had the wrong sign.", "Doping only moves the Fermi level in the static crystal's bands, which is crude at 10²¹ per cm³. Phonon drag and polarons are left out, and whether the crystal can be so doped or so heated isn't calculated.", "The remaining notes are on the crystal's structure and ground state.", "The gap in r²SCAN is typically 20 to 30% too narrow, by our tests."], "caution": "Some of these results are doubtful; see the notes after them.", "values": {"net_doping_per_cm3": [1e+18, 1e+19, 1e+20, 1e+21], "seebeck_coefficient_microvolt_per_K": {"300 K": [771, 573, 376, 186], "600 K": [820, 622, 423, 224], "900 K": [839, 641, 442, 242]}, "seebeck_coefficient_with_scattering_by_density_of_states_microvolt_per_K": {"300 K": [679, 481, 289, 129], "600 K": [791, 593, 395, 205], "900 K": [835, 637, 439, 243]}, "seebeck_coefficient_by_axis_microvolt_per_K": {"a": {"300 K": [770, 572, 375, 188], "600 K": [822, 623, 425, 225], "900 K": [839, 641, 442, 242]}, "c": {"300 K": [773, 575, 377, 182], "600 K": [818, 620, 421, 221], "900 K": [839, 641, 442, 242]}}, "conductivity_over_relaxation_time_1e18_per_ohm_m_s": {"300 K": [0.0045, 0.045, 0.45, 4.1], "600 K": [0.0031, 0.031, 0.31, 2.9], "900 K": [0.0023, 0.023, 0.23, 2.2]}, "conductivity_over_relaxation_time_by_axis_1e18_per_ohm_m_s": {"a": {"300 K": [0.0042, 0.042, 0.41, 3.8], "600 K": [0.0029, 0.029, 0.29, 2.7], "900 K": [0.0022, 0.022, 0.22, 2.1]}, "c": {"300 K": [0.0051, 0.051, 0.51, 4.8], "600 K": [0.0035, 0.035, 0.35, 3.3], "900 K": [0.0026, 0.026, 0.26, 2.5]}}, "fermi_level_below_the_valence_band_top_eV": {"300 K": [-0.16, -0.1, -0.04, 0.03], "600 K": [-0.39, -0.27, -0.15, -0.03], "900 K": [-0.63, -0.45, -0.27, -0.09]}, "conductivity_mass_in_electron_masses": {"300 K": [6.3, 6.3, 6.3, 6.8], "600 K": [9.1, 9.1, 9.1, 9.7], "900 K": [12, 12, 12, 13]}, "seebeck_mass_in_electron_masses": {"300 K": [8.6, 8.6, 8.6, 8.5], "600 K": [6.3, 6.3, 6.2, 5.9], "900 K": [4.8, 4.8, 4.8, 4.5]}, "highest_power_factor_over_relaxation_time_1e10_W_per_m_K2_s": {"300 K": 14, "600 K": 15, "900 K": 13}, "doping_at_that_power_factor_per_cm3": {"300 K": 1e+21, "600 K": 1e+21, "900 K": 1e+21}, "seebeck_coefficient_at_that_power_factor_microvolt_per_K": {"300 K": 186, "600 K": 224, "900 K": 242}, "gap_of_these_bands_eV": 5.34}, "structure": {"cell": {"a": 10.478, "c": 12.803}, "sites": [["Zn", "3a", 0, 0, 0], ["Zn", "9e", 0.5, 0, 0], ["N", "6c", 0, 0, 0.335], ["N", "18f", 0.0447, 0.2748, 0.1171], ["O", "18f", 0.0085, 0.8854, 0.6649], ["O", "18f", 0.014, 0.6373, 0.6198], ["O", "18f", 0.0322, 0.6043, 0.1427], ["O", "18f", 0.0685, 0.1692, 0.1146]], "relaxed_in": "r²SCAN", "starting_structure": "a guess, made by putting other elements into another crystal's structure, and relaxing or resizing it with learned potentials"}, "ground_state": {"method": "r²SCAN", "program": "dft", "energy_above_hull_meV_per_atom": 0, "magnetic_order": "none"}, "notes_on_the_results": {"notes": ["The holes are so heavy that they may hop rather than move in bands, which the calculation assumes.", "The bands are r²SCAN's, corrected by a fit to HSE06's own levels at 36 k-points. Near the edges the fit misses a point that is left out of it by about 3 meV, on average.", "The bands have a gap of 5.34 eV, against a gap of 3.82 eV in r²SCAN with spin–orbit coupling.", "Within 0.3 eV of their top, the valence bands have maxima at Γ (one valley) and at Γ (one valley, shared by 2 bands, 0.03 eV lower).", "The highest power factor is sought among the dopings of 10¹⁷ to 10²¹ per cm³ that give the coefficient the carriers' own sign, and leave the Fermi level within 0.5 eV of the gap. At 300, 600 and 900 K it is still rising at one of those limits."]}, "run_times": {"this_property": ["r²SCAN+SOC single point with band energies, 4 runs (36 atoms, 3×3×3 k-mesh): from 19 s (bands at 6 k-points) to 86 s (bands at 61 k-points) on 16 vCPUs (Intel Xeon), summing to 2.9 min.", "Gaussian-process model of a hybrid's correction to the bands, 3 runs: 1 to 2 s each on 4 vCPUs (AMD EPYC), summing to 5 s.", "HSE06+SOC single point with band energies, 5 runs (36 atoms, 3×3×3 k-mesh, bands at 6 k-points, light settings): 7.1 to 8.7 min each on 16 vCPUs (Intel Xeon), summing to 39 min.", "BoltzTraP2, band interpolation and Boltzmann transport (36 atoms, 23 bands, 29 irreducible k-points): 6 s on 4 vCPUs (AMD EPYC).", "BoltzTraP2, band interpolation and search for valleys (36 atoms, 23 bands, 29 irreducible k-points): 2 s on 4 vCPUs (AMD EPYC).", "Together these used 11 vCPU-hours."]}}